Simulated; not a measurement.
{"formula": "CaLa2Cu2O6", "space_group": "I4/mmm", "property": "electric field gradients and quadrupole couplings", "method": {"name": "r²SCAN", "program": "dft", "known_error": "In our tests on 74 crystals, none a known magnet or with a U, 83 quadrupole couplings lay typically 10% from the measured ones, but small ones can be far off, and in four salts with nearly degenerate d orbitals Fe's Mössbauer splittings were mostly 1.6 to 3 times too large."}, "notes": ["The gradients are for atoms at rest. Vzz is the tensor's principal value of largest size. A coupling is the size of eQVzz/h, for the isotope's tabulated quadrupole moment Q (Stone, IAEA, INDC(NDS)-0833, 2021). A site's number counts its element's sites in the structure's order.", "The gradients are those of the magnetic state, whose order, uneven filling of the orbitals or slight distortion can give a site a gradient or an asymmetry that the structure's symmetry forbids. Where it makes a site's atoms differ, the largest is given. An NQR line leaves out the hyperfine field of that order, which would split it.", "The remaining notes are on the crystal's structure and ground state.", "r²SCAN can choose the wrong magnetic order, or give one to a crystal that really has none."], "caution": "The crystal's structure or ground state is in some doubt; see the notes after the results.", "structure": {"cell": {"a": 3.804, "c": 19.385}, "sites": [["Ca", "2a", 0, 0, 0], ["La", "4e", 0, 0, 0.1749], ["Cu", "4e", 0, 0, 0.42], ["O", "4e", 0, 0, 0.295], ["O", "8g", 0, 0.5, 0.0818]], "relaxed_in": "r²SCAN", "starting_structure": "a calculated one from the Open Quantum Materials Database"}, "values": {"sites": {"Ca": {"Vzz_1e21_V_per_m2": -1.26, "asymmetry": 0.0, "isotope": "43Ca", "quadrupole_coupling_size_MHz": 1.24, "highest_NQR_line_MHz": 0.267}, "La": {"Vzz_1e21_V_per_m2": -17.9, "asymmetry": 0.0, "isotope": "139La", "quadrupole_coupling_size_MHz": 89.0, "highest_NQR_line_MHz": 19.1}, "Cu": {"Vzz_1e21_V_per_m2": -4.83, "asymmetry": 0.0, "Vzz_axis": "along c", "isotope": "63Cu", "quadrupole_coupling_size_MHz": 25.7, "highest_NQR_line_MHz": 12.8}, "O1": {"Vzz_1e21_V_per_m2": -2.34, "asymmetry": 0.0, "isotope": "17O", "quadrupole_coupling_size_MHz": 1.45, "highest_NQR_line_MHz": 0.434}, "O2": {"Vzz_1e21_V_per_m2": 9.61, "asymmetry": 0.4, "isotope": "17O", "quadrupole_coupling_size_MHz": 5.95, "highest_NQR_line_MHz": 1.73}}}, "ground_state": {"method": "r²SCAN", "program": "dft", "energy_above_hull_meV_per_atom": 9, "magnetic_order": "antiferromagnetic"}, "notes_on_the_results": {"notes": ["By Löwdin's projections, Cu's d orbitals hold 9.33 electrons, and dxy + dx²−y² − (dxz + dyz)/2 − dz² is −0.47, with z along the axis of Vzz. These counts move charge from anions to cations, so they compare only between sites with like neighbours, and to about 0.03 electron. A positive imbalance makes Vzz more positive, but uneven p orbitals, which aren't counted, often outweigh it.", "The remaining notes are on the crystal's structure and ground state.", "Without a U, the gap in r²SCAN of a compound with moments on an open d shell can be several times too narrow."]}, "run_times": {"this_property": ["r²SCAN single point with electric field gradients (22 atoms, 128 k-points, spin-polarised): 32 s on 16 vCPUs (AMD EPYC).", "r²SCAN single point (22 atoms, 128 k-points, spin-polarised): 21 s on 16 vCPUs (AMD EPYC).", "Together these used 14 vCPU-minutes."]}}